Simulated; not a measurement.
{"formula": "Mn2ZnGa", "space_group": "P4/mmm", "property": "altermagnetism and spin splitting", "method": {"name": "r²SCAN", "program": "dft", "known_error": "Its classing of a given order agreed with a second analysis for all 137 antiferromagnets in our tests, so it is as sure as the calculated order and structure."}, "notes": ["These values belong to the calculated collinear order, which may well not be the real one, and another order would have others.", "In the calculated order, spins are opposed in half of the Mn–Mn pairs at 2.82 Å and in all at 3.18 Å. The real crystal's pattern can be another.", "The remaining notes are on the crystal's structure and ground state.", "r²SCAN can give a metal moments that are too large, or that the real one lacks, and can choose the wrong order.", "r²SCAN's large moments on Mn made several metals' volumes over 5% too large in our tests."], "caution": "The crystal's structure or ground state is in some doubt; see the notes after the results.", "values": {"is_altermagnet": false, "largest_spin_moment_within_a_sphere_μB": 3.65}, "structure": {"cell": {"a": 3.176, "c": 5.645}, "sites": [["Mn", "2g", 0, 0, 0.2504], ["Zn", "1c", 0.5, 0.5, 0], ["Ga", "1d", 0.5, 0.5, 0.5]], "relaxed_in": "r²SCAN", "starting_structure": "a calculated one from the Alexandria database"}, "ground_state": {"method": "r²SCAN", "program": "dft", "energy_above_hull_meV_per_atom": 36, "magnetic_order": "antiferromagnetic"}, "notes_on_the_results": {"notes": ["It isn't an altermagnet, since a translation takes one spin's atoms to the other's, which makes the two spins' bands the same at every k-point. None of the orders that were searched is one.", "The remaining notes are on the crystal's structure and ground state.", "The crystal lies 36 meV per atom above another structure of this formula, one from Alexandria in space group P4/mmm too but with its atoms arranged differently."]}}